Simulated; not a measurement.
{"material": "amorphous SiO₂/largely crystalline HfO₂ with an oxide layer of 75% V and 25% Zr", "family": "dipole layers between amorphous silica and largely crystalline hafnia", "design": {"dopant": "Zr", "codopant": "V", "share": 75}, "added_cations_1e14_per_cm2": {"V": 5.44, "Zr": 1.81}, "method": "Learned potentials made this structure. NEP89 quenched the two films, and PET-MAD relaxed them, and then, with every mass set to 25 u, melted the middle of the stack at 5000 K, held it at 3200 K for 4.5 ps, cooled it to 1400 K in 9 ps and then to 100 K, and relaxed it. r²SCAN at 500 eV (PAW, Γ point, dipole correction) then relaxed it for up to 12 steps, towards 0.12 eV/Å. Atoms tagged 0 stayed where the potentials put them, and those tagged 2 moved as one body. The undoped stacks' and crystalline oxides' values were calculated beforehand in the DFT code, with the same PAW files. A threshold shift is the vacuum step of a blank, which is the same stack with a layer of HfO₂, less this stack's.", "check_against_measurements": "This method missed its check: for six elements, differences between mean shifts were 0.32 V off, where 0.25 was allowed and predicting no change gives 0.44. That supports a large change's direction, and not its size. The other quantities are unchecked. No measured shift was compared for V. No measured shift was compared for Zr.", "limits": "There is no silicon channel, gate metal or fixed charge, and the layer was put at the interface by hand. The potentials have no explicit long-range electrostatics. PET-MAD's energies favour large dipoles more than r²SCAN's do, so it probably exaggerates differences between layers. The slab's free faces can set its gap. The melt's height is fixed by an assumed volume for each oxide, which the added thickness mostly repeats.", "note": "This is one small glass. Its step scatters from glass to glass by 0.6 to 1.2 V, depending on the layer, so only the mean of many is a prediction. A state's shares are as the DFT code divides it among the atoms, and another division would give other shares.", "zero_of_the_shifts": "The blank only adds HfO₂ to HfO₂, which should shift nothing, yet its vacuum step lies 0.26 ± 0.05 V from that of the stack with no layer, for an unknown cause. So the zero of these shifts is unsure by about that much, and those from the blank were mostly more negative than the measured ones. This layer's mean shift is negative from the blank and positive from the stack with no layer, so the calculation doesn't show which way it moves a threshold.", "threshold_shift_of_all_cells_V": {"mean": -0.141, "standard_error": 0.065, "cells": 125, "mean_from_the_stack_with_no_layer": 0.126}, "r2SCAN": {"vacuum_step_hafnia_less_silica_eV": -1.149, "slab_gap_eV": 1.358, "highest_filled_state_shares": {"O": 0.95, "Si": 0.0, "Hf": 0.05, "V": 0.0, "Zr": 0.0}, "lowest_empty_state_shares": {"O": 0.24, "Si": 0.0, "Hf": 0.03, "V": 0.73, "Zr": 0.0}, "threshold_shift_V": -0.712, "largest_force_left_eV_per_angstrom": 0.084, "dopants": {"V": {"effective_coordination_number": 4.0, "oxygen_bond_angstrom": 1.72, "share_of_its_oxygens_on_Si": 0.17, "share_of_its_oxygens_on_Hf": 0.57}, "Zr": {"effective_coordination_number": 5.07, "oxygen_bond_angstrom": 2.075, "share_of_its_oxygens_on_Si": 0.1, "share_of_its_oxygens_on_Hf": 0.6}}, "Si_O_Si_bridges": 45, "oxygens_on_one_Si": 6, "O_O_bonds": 0}, "structure_from_the_learned_potentials": {"cell_angstrom": [10.5, 10.5, 30.0], "elements": "O O O O Si O Si O O O O O Si O O Si Si Si O Si Si O O O Si O Si O O Si O O O Si O O O O O Si Si O O Si O O O O O Si Si O O O O O O Si Si O Si O O O Si Si O O Si O O Si O Hf Hf O O O O O O O O O O O O Hf O O Hf Hf O O O Hf Hf O O Hf O Hf Hf O Hf Hf Hf Hf O O Hf O Hf O O O O O O O O O O Hf O O O O Hf Hf Hf Hf O O O O Hf O Hf O O Hf O O O O O V O O O O O O O O O Zr O O V O O V Zr V V O V O O", "tags": "010011110010000101000110111100010010000011101100100010111111000110101101212112222211122112221222111211121121112222121111211121222112122222212111111111111111111111111111111", "positions_angstrom": [[7.958, 3.794, 7.757], [6.049, 8.599, 10.213], [5.118, 6.359, 5.457], [9.864, 5.05, 6.206], [2.898, 9.694, 9.66], [0.821, 2.81, 9.926], [3.37, 4.566, 11.052], [6.498, 10.278, 12.182], [9.252, 0.925, 7.908], [0.346, 1.408, 5.775], [4.964, 4.694, 11.256], [6.62, 9.999, 7.771], [1.799, 3.466, 8.719], [5.679, 4.941, 7.546], [5.818, 0.955, 5.598], [9.458, 8.256, 13.782], [1.825, 1.175, 6.453], [5.978, 8.784, 11.842], [1.164, 7.209, 6.664], [4.845, 2.131, 6.149], [5.746, 4.946, 5.913], [6.664, 3.652, 9.772], [6.442, 2.416, 11.894], [1.703, 10.051, 6.458], [0.91, 1.319, 10.598], [2.847, 8.617, 10.849], [7.986, 6.487, 11.949], [7.456, 4.944, 12.022], [5.318, 7.782, 7.786], [0.31, 5.913, 7.238], [3.46, 8.271, 6.112], [2.973, 3.861, 12.501], [8.858, 8.914, 8.937], [5.643, 9.071, 8.72], [2.045, 7.364, 12.867], [2.117, 8.838, 8.537], [7.311, 4.863, 5.448], [4.976, 3.59, 5.397], [1.847, 2.175, 7.741], [2.095, 8.552, 6.939], [9.566, 7.523, 9.551], [0.432, 7.575, 10.489], [7.704, 0.69, 10.07], [9.296, 1.217, 6.279], [9.216, 6.87, 12.952], [3.133, 3.782, 9.616], [4.357, 10.012, 9.038], [9.771, 6.56, 8.263], [8.449, 6.771, 10.434], [6.4, 3.652, 8.23], [5.002, 7.804, 6.186], [8.697, 2.614, 5.703], [0.196, 7.933, 14.847], [8.28, 0.032, 5.729], [10.274, 0.271, 10.118], [8.649, 1.281, 12.469], [2.552, 5.944, 10.793], [8.954, 0.047, 9.226], [7.313, 1.055, 11.62], [3.74, 7.603, 15.338], [6.719, 10.214, 6.134], [3.318, 1.574, 5.875], [5.481, 2.404, 7.659], [0.746, 1.303, 12.221], [10.008, 0.65, 13.078], [8.514, 4.124, 6.26], [2.309, 0.612, 10.147], [6.064, 8.851, 5.509], [6.385, 3.939, 11.311], [6.844, 7.538, 12.371], [1.253, 4.799, 7.97], [1.887, 7.366, 11.232], [6.212, 2.415, 22.78], [8.591, 9.75, 20.353], [7.676, 2.412, 24.172], [10.054, 6.109, 18.96], [7.662, 3.816, 20.162], [0.958, 5.915, 22.783], [0.959, 9.42, 22.779], [0.961, 2.418, 22.789], [8.934, 9.428, 22.582], [3.723, 7.669, 24.538], [10.083, 0.618, 20.951], [6.034, 4.674, 16.589], [5.006, 7.383, 20.848], [6.529, 4.16, 24.602], [3.686, 9.429, 22.583], [0.904, 4.417, 19.254], [10.387, 9.15, 19.316], [3.721, 4.167, 24.549], [5.099, 7.663, 23.073], [7.681, 5.912, 24.171], [7.673, 7.847, 20.645], [1.284, 7.668, 24.592], [8.937, 2.416, 22.59], [5.093, 0.665, 23.072], [6.035, 2.368, 20.188], [4.62, 8.689, 12.745], [0.036, 3.531, 15.636], [10.343, 0.668, 23.074], [4.852, 1.034, 21.036], [7.626, 4.259, 17.986], [0.845, 0.435, 18.905], [6.534, 7.663, 24.598], [3.879, 5.734, 20.432], [6.115, 7.829, 19.164], [7.681, 9.417, 24.168], [2.944, 2.036, 20.68], [10.107, 4.314, 20.938], [9.834, 9.85, 16.693], [2.431, 5.915, 24.168], [6.208, 9.414, 22.783], [2.43, 2.416, 24.177], [8.969, 4.167, 24.546], [9.538, 3.682, 18.41], [1.277, 0.665, 24.601], [8.033, 3.116, 16.229], [3.471, 4.863, 15.347], [10.187, 7.41, 20.977], [2.193, 0.296, 20.346], [8.968, 0.664, 24.547], [7.58, 1.071, 20.485], [1.965, 6.544, 19.861], [8.606, 6.001, 20.529], [6.526, 0.665, 24.598], [4.809, 0.819, 16.635], [3.719, 0.668, 24.545], [1.28, 4.169, 24.603], [10.346, 7.668, 23.07], [6.163, 2.299, 16.16], [9.382, 1.598, 16.406], [10.345, 4.165, 23.078], [10.048, 1.045, 14.624], [8.936, 5.918, 22.586], [8.973, 7.669, 24.539], [3.688, 5.913, 22.586], [2.43, 9.42, 24.167], [3.686, 2.42, 22.591], [5.093, 4.162, 23.077], [5.062, 4.104, 20.889], [6.21, 5.911, 22.786], [9.268, 2.406, 20.231], [7.545, 9.285, 18.614], [2.543, 4.131, 20.415], [9.359, 1.099, 18.538], [4.479, 6.296, 18.529], [4.871, 9.544, 18.79], [10.405, 8.236, 16.526], [2.524, 2.518, 14.911], [1.139, 7.719, 17.636], [5.123, 2.925, 14.475], [8.995, 7.446, 16.891], [7.461, 0.664, 16.135], [4.504, 6.094, 13.371], [8.154, 8.681, 14.646], [6.106, 7.756, 16.932], [0.941, 1.669, 17.075], [7.606, 9.119, 16.518], [0.943, 2.4, 19.67], [7.274, 6.045, 18.912], [4.021, 0.316, 18.079], [4.005, 1.923, 18.934], [1.895, 4.228, 17.497], [1.455, 3.09, 16.265], [4.778, 6.216, 16.554], [3.602, 3.656, 14.192], [0.584, 7.443, 19.414], [9.959, 9.512, 12.879], [3.696, 7.45, 13.626], [2.467, 10.274, 17.725], [6.396, 2.648, 18.201]]}, "structure_after_r2SCAN": {"cell_angstrom": [10.5, 10.5, 30.0], "elements": "O O O O Si O Si O O O O O Si O O Si Si Si O Si Si O O O Si O Si O O Si O O O Si O O O O O Si Si O O Si O O O O O Si Si O O O O O O Si Si O Si O O O Si Si O O Si O O Si O Hf Hf O O O O O O O O O O O O Hf O O Hf Hf O O O Hf Hf O O Hf O Hf Hf O Hf Hf Hf Hf O O Hf O Hf O O O O O O O O O O Hf O O O O Hf Hf Hf Hf O O O O Hf O Hf O O Hf O O O O O V O O O O O O O O O Zr O O V O O V Zr V V O V O O", "tags": "010011110010000101000110111100010010000011101100100010111111000110101101212112222211122112221222111211121121112222121111211121222112122222212111111111111111111111111111111", "positions_angstrom": [[7.958, 3.794, 7.757], [6.04, 8.623, 10.218], [5.118, 6.359, 5.457], [9.864, 5.05, 6.206], [2.898, 9.698, 9.654], [0.834, 2.81, 9.935], [3.318, 4.589, 11.023], [6.578, 10.264, 12.187], [9.252, 0.925, 7.908], [0.346, 1.408, 5.775], [4.9, 4.672, 11.317], [6.62, 9.999, 7.771], [1.799, 3.466, 8.719], [5.679, 4.941, 7.546], [5.818, 0.955, 5.598], [9.31, 8.306, 13.73], [1.825, 1.175, 6.453], [5.954, 8.809, 11.849], [1.164, 7.209, 6.664], [4.845, 2.131, 6.149], [5.746, 4.946, 5.913], [6.62, 3.708, 9.775], [6.376, 2.392, 11.852], [1.703, 10.051, 6.458], [0.905, 1.315, 10.607], [2.843, 8.608, 10.829], [7.911, 6.477, 11.927], [7.404, 4.931, 12.028], [5.318, 7.782, 7.786], [0.31, 5.913, 7.238], [3.46, 8.271, 6.112], [2.795, 3.87, 12.414], [8.858, 8.914, 8.937], [5.643, 9.071, 8.72], [1.916, 7.438, 12.82], [2.117, 8.838, 8.537], [7.311, 4.863, 5.448], [4.976, 3.59, 5.397], [1.847, 2.175, 7.741], [2.095, 8.552, 6.939], [9.525, 7.516, 9.542], [0.386, 7.599, 10.47], [7.674, 0.689, 10.024], [9.296, 1.217, 6.279], [9.124, 6.898, 12.93], [3.138, 3.802, 9.589], [4.357, 10.012, 9.038], [9.771, 6.56, 8.263], [8.4, 6.764, 10.418], [6.4, 3.652, 8.23], [5.002, 7.804, 6.186], [8.697, 2.614, 5.703], [0.027, 8.016, 14.823], [8.28, 0.032, 5.729], [10.262, 0.282, 10.115], [8.657, 1.395, 12.346], [2.518, 5.974, 10.76], [8.946, 0.046, 9.22], [7.3, 1.071, 11.572], [3.518, 7.686, 15.278], [6.719, 10.214, 6.134], [3.318, 1.574, 5.875], [5.481, 2.404, 7.659], [0.738, 1.276, 12.233], [9.933, 0.678, 13.03], [8.514, 4.124, 6.26], [2.303, 0.609, 10.15], [6.064, 8.851, 5.509], [6.328, 3.931, 11.318], [6.738, 7.496, 12.343], [1.253, 4.799, 7.97], [1.835, 7.388, 11.19], [5.815, 2.438, 22.684], [8.226, 9.766, 20.26], [7.28, 2.436, 24.077], [9.694, 6.152, 18.865], [7.292, 3.829, 20.063], [0.562, 5.938, 22.687], [0.562, 9.443, 22.684], [0.565, 2.442, 22.694], [8.538, 9.452, 22.486], [3.326, 7.692, 24.443], [9.714, 0.639, 20.849], [5.69, 4.648, 16.506], [4.646, 7.399, 20.749], [6.132, 4.184, 24.506], [3.289, 9.453, 22.488], [0.535, 4.451, 19.159], [10.017, 9.172, 19.219], [3.324, 4.19, 24.454], [4.702, 7.687, 22.978], [7.284, 5.935, 24.076], [7.295, 7.864, 20.548], [0.887, 7.691, 24.496], [8.54, 2.439, 22.495], [4.696, 0.689, 22.976], [5.675, 2.381, 20.095], [4.59, 8.805, 12.748], [-0.326, 3.562, 15.526], [9.946, 0.691, 22.979], [4.472, 1.074, 20.937], [7.265, 4.259, 17.889], [0.486, 0.466, 18.829], [6.137, 7.686, 24.502], [3.526, 5.76, 20.331], [5.766, 7.837, 19.071], [7.285, 9.44, 24.073], [2.579, 2.081, 20.575], [9.729, 4.349, 20.844], [9.55, 9.898, 16.649], [2.034, 5.938, 24.073], [5.812, 9.438, 22.688], [2.033, 2.44, 24.081], [8.572, 4.19, 24.45], [9.185, 3.723, 18.331], [0.88, 0.688, 24.505], [7.7, 3.106, 16.16], [3.21, 4.903, 15.184], [9.802, 7.445, 20.889], [1.818, 0.34, 20.276], [8.571, 0.688, 24.451], [7.215, 1.078, 20.379], [1.614, 6.592, 19.812], [8.234, 6.016, 20.434], [6.129, 0.689, 24.502], [4.47, 0.797, 16.557], [3.322, 0.691, 24.45], [0.884, 4.192, 24.508], [9.949, 7.691, 22.974], [5.849, 2.253, 16.082], [9.068, 1.613, 16.311], [9.948, 4.188, 22.982], [9.866, 1.037, 14.583], [8.539, 5.941, 22.49], [8.576, 7.692, 24.443], [3.292, 5.936, 22.49], [2.033, 9.443, 24.071], [3.289, 2.443, 22.496], [4.696, 4.185, 22.981], [4.686, 4.117, 20.793], [5.813, 5.934, 22.691], [8.906, 2.432, 20.146], [7.218, 9.291, 18.5], [2.184, 4.166, 20.29], [9.004, 1.141, 18.443], [4.141, 6.304, 18.43], [4.526, 9.545, 18.696], [10.138, 8.297, 16.485], [2.176, 2.553, 14.84], [0.836, 7.735, 17.607], [4.819, 2.884, 14.396], [8.729, 7.474, 16.791], [7.164, 0.652, 16.016], [4.352, 6.23, 13.31], [7.987, 8.717, 14.568], [5.828, 7.74, 16.827], [0.611, 1.734, 17.007], [7.312, 9.103, 16.423], [0.576, 2.442, 19.584], [6.928, 6.056, 18.812], [3.662, 0.319, 17.995], [3.64, 1.934, 18.821], [1.526, 4.306, 17.387], [1.096, 3.148, 16.171], [4.482, 6.227, 16.46], [3.312, 3.626, 14.117], [0.227, 7.472, 19.348], [9.808, 9.547, 12.805], [3.56, 7.587, 13.57], [2.099, 10.287, 17.651], [6.044, 2.633, 18.108]]}, "run_times": ["melt and quench of 2 cells with the learned potential PET-MAD, 64 runs (171 atoms): 2,370 to 6,006 s each on 4 vCPUs (AMD EPYC, Intel Xeon).", "r²SCAN relaxation, 128 runs (171 atoms): 114 to 1,258 s each on 16 vCPUs (AMD EPYC, Intel Xeon).", "HSE06 single point, 3 runs (171 atoms): 1,173 to 1,382 s each on 16 vCPUs (Intel Xeon)."]}